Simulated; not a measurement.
{"formula": "CsHgScI6", "space_group": "C2", "property": "electric field gradients and quadrupole couplings", "method": {"name": "r²SCAN+rVV10", "program": "dft", "known_error": "These runs use's own PAW data, which differ from the ground state's."}, "notes": ["The gradients are for atoms at rest. Vzz is the tensor's principal value of largest size. A coupling is the size of eQVzz/h, for the isotope's tabulated quadrupole moment Q (Stone, IAEA, INDC(NDS)-0833, 2021). A site's number counts its element's sites in the structure's order.", "Spin–orbit coupling is left out, which can move the gradients at and beside Hg and I. In our tests it moved some heavy elements' by next to nothing, and Bi's in Bi₂Se₃ by over half.", "We haven't compared a gradient at Hg with measurement, so the known error doesn't cover it.", "The remaining notes are on the crystal's structure and ground state.", "The gap of a halide in r²SCAN+rVV10 is typically 25 to 35% too narrow, by our tests.", "With spin–orbit coupling a gap in r²SCAN+rVV10 is usually too narrow, so it needn't be nearer the real one than the gap without."], "values": {"sites": {"Cs": {"Vzz_1e21_V_per_m2": 2.47, "asymmetry": 0.35, "isotope": "133Cs", "quadrupole_coupling_size_MHz": 0.205, "highest_NQR_line_MHz": 0.043}, "Hg": {"Vzz_1e21_V_per_m2": -27.5, "asymmetry": 0.39, "Vzz_axis": "at 17° to its shortest bond (to I)", "isotope": "201Hg", "quadrupole_coupling_size_MHz": 258, "highest_NQR_line_MHz": 132}, "Sc": {"Vzz_1e21_V_per_m2": -2.95, "asymmetry": 0.02, "isotope": "45Sc", "quadrupole_coupling_size_MHz": 15.7, "highest_NQR_line_MHz": 3.37}, "I1": {"Vzz_1e21_V_per_m2": -23.0, "asymmetry": 0.45, "isotope": "127I", "quadrupole_coupling_size_MHz": 383, "highest_NQR_line_MHz": 111}, "I2": {"Vzz_1e21_V_per_m2": 51.0, "asymmetry": 0.56, "isotope": "127I", "quadrupole_coupling_size_MHz": 848, "highest_NQR_line_MHz": 241}, "I3": {"Vzz_1e21_V_per_m2": 17.7, "asymmetry": 0.17, "isotope": "127I", "quadrupole_coupling_size_MHz": 294, "highest_NQR_line_MHz": 87.8}}}, "structure": {"cell": {"a": 7.446, "b": 14.259, "c": 7.873, "beta": 97.47}, "sites": [["Cs", "2a", 0, 0, 0], ["Hg", "2b", 0, 0.6371, 0.5], ["Sc", "2b", 0, 0.3308, 0.5], ["I", "4c", 0.1598, 0.4767, 0.3159], ["I", "4c", 0.1938, 0.1941, 0.2963], ["I", "4c", 0.2228, 0.793, 0.2298]], "relaxed_in": "r²SCAN+rVV10", "starting_structure": "a calculated one from the Alexandria database"}, "ground_state": {"method": "r²SCAN+rVV10", "program": "dft", "energy_above_hull_meV_per_atom": 78, "magnetic_order": "none"}, "run_times": {"this_property": ["r²SCAN+rVV10 single point with electric field gradients (9 atoms, 96 k-points): 68 s on 4 vCPUs (Intel Xeon)."]}}